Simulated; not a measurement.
{"case": "As in place of Si at the interface of SiO₂ on Si(001), abrupt model", "method": "The results below are calculated by density functional theory, and not measured. Each follows the name of its functional. The learned potential PET-MAD relaxed 287 starting structures. From its lowest, undistorted sites and displacements of the best, r²SCAN in our DFT code (PAW, 500 eV, Gaussian smearing of 0.1 eV) relaxed 29 to 0.02 eV/Å on a shifted 3×3 k-mesh, and gave the listed sites' values on 6×6. The slab has a dipole correction. Its two ends are held, at the distance that PET-MAD's relaxation or else the clean cell gave, unless r²SCAN's stress across it was over 0.3 GPa and so reset that. HSE06, also in our DFT code, ran on the whole cell at r²SCAN's structures. Its value is its difference from r²SCAN on 3×3, added to r²SCAN's. Taking that on 2×2 instead moves the energies and shifts that are given by up to 0.02 eV. For the lower density, only each region's lowest site, and any undistorted rival of a distorted one, were relaxed again by r²SCAN in a wider cell, with spin where they had it and values on 3×3. The meshes leave a change of under about 0.03 eV between the densities unresolved. A site has spin only where a moment is given, but HSE06 also allows it on the others that have no wide gap. Nothing has spin–orbit coupling.", "check_against_measurements": "This method failed its check against measurements: at Si/SiO₂, r²SCAN missed six segregation energies from silicon's interior by 0.46 eV (root mean square), binding all five donors and acceptors 0.4 to 0.5 eV too weakly, and HSE06 did no better. Four energies that involve the oxide's interior put the dopant 2.5 to 4.6 eV too high there, and five potential steps missed measured changes in the band offset, mostly at unknown densities of dopant, by 1.06 eV, against 0.64 eV for guessing no change. No measurement tested the offsets themselves, which site is lowest, or any interface but SiO₂ on Si and on SiC.", "numerical_checks": "In 13 cases at insulators, r²SCAN single points in VASP came within 0.06 eV of our DFT code's for one segregation energy each and any shift, and a finer k-mesh moved those by up to 0.03 eV. A longer search found one lower site for that energy, of N by 0.18 eV, and a form of Se in Si that only a dense sheet can take.", "limits": "This is one ordered interface at 0 K, with one dopant atom in each cell. It has no steps, dislocations, vacancies, clusters or second phases, which can dominate a real sample, and nothing tests whether so much of the dopant would dissolve.", "interface": "Calculated figures here are r²SCAN's, unless another method is named. The slab has 29 Å of Si(001), at r²SCAN's lattice constant (a = 5.444 Å), under 15 Å of SiO₂. The oxide is one small network of SiO₄ tetrahedra, of about 2.2 g/cm³ on average, which stands in for the glass but repeats with the cell. The middle of its widest cage is about 2.9 Å from the nearest atom. No bond dangles, and hydrogen closes both outer faces. The cell has four Si atoms that bond both to O and to the semiconductor, with which they are counted. They lie in one plane, and each has two O neighbours. Two O atoms each bridge two of them. It is from 288 networks that were annealed by switching bonds under a model of springs. Of the denser ones with this bonding, the learned potential PET-MAD picked and annealed four of low energy, and r²SCAN's energies chose among those. A real interface has many local structures, and this is only one. It was relaxed in r²SCAN with its top free, and its outer atoms at both ends are held from then on. Two dozen coolings of 3 ps with PET-MAD, which began at 700 to 1900 K, reached no lower structure (by more than 0.015 eV, once r²SCAN had relaxed the nearest).", "definitions": "The segregation energy is that of the cell with As on the lowest site found at the interface, less that with it on the lowest found in one side's interior, both in place of Si. It is negative where the dopant prefers the interface, which reaches from about 3.9 Å under the boundary to 4.3 Å over it. The boundary is the height at which Si, below, meets SiO₂. The energies in sites count from that lowest site at the interface. Every cell is neutral and has one dopant, so in an interior too the dopants form a sheet. Its carriers can pass to the other side, 1 to 2 nm away, so that reference isn't a bulk crystal's at a set Fermi level. The shift, or potential step, is the rise that the dopant gives to the bands of SiO₂ against those of Si, from the electrostatic potential at each side's deep atoms. As was also tried in place of O or as an interstitial, with DFT only where the potential put that near the lowest. Sites that replace different atoms are compared at the chemical potentials that the crystals Si and SiO₂ set, which is the oxygen-poor limit, with silica or germania in the quartz form.", "warnings": ["Some of these results are doubtful; see the notes after them."], "dopant_density_in_1e14_per_cm2": 1.69, "segregation_energy_eV": {"from the interior of Si": {"r2SCAN": -0.04, "HSE06": -0.01}, "from the interior of SiO₂": {"r2SCAN": null, "HSE06": null}}, "potential_step_eV": {"r2SCAN": -0.78, "HSE06": -0.8}, "lowest_site_at_the_interface": {"relaxed_in": "r2SCAN", "place": "the second atomic layer of Si", "sort": "in place of Si", "height_over_the_boundary_A": -1.9, "neighbours": "4 Si at 2.40 to 2.42 Å", "replaces_atom": 5}, "partition_energy_eV": {"inside SiO₂ less inside Si": {"r2SCAN": null, "HSE06": null}}, "at_a_lower_density_in_r2SCAN": {"dopant_density_in_1e14_per_cm2": 0.84, "segregation_energy_eV": {"from the interior of Si": -0.19, "from the interior of SiO₂": null}, "potential_step_eV": -0.51, "neighbours_at_the_interface": "4 Si at 2.40 to 2.43 Å"}, "sites": [{"relaxed_in": "r2SCAN", "place": "the interior of Si", "sort": "in place of Si", "height_over_the_boundary_A": -12.7, "neighbours": "4 Si at 2.44 Å", "replaces_atom": 37, "counts_as_the_interface": false, "energy_eV": {"r2SCAN": 0.04, "HSE06": 0.01}}, {"relaxed_in": "r2SCAN", "place": "the sixth atomic layer of Si", "sort": "in place of Si", "height_over_the_boundary_A": -7.3, "neighbours": "4 Si at 2.43 to 2.45 Å", "replaces_atom": 24, "counts_as_the_interface": false, "energy_eV": {"r2SCAN": 0.1}, "raises_the_upper_ends_levels_against_the_lowers_by_eV": {"r2SCAN": -0.29}}, {"relaxed_in": "r2SCAN", "place": "the third atomic layer of Si", "sort": "in place of Si", "height_over_the_boundary_A": -3.2, "neighbours": "4 Si at 2.43 to 2.46 Å", "replaces_atom": 9, "counts_as_the_interface": true, "energy_eV": {"r2SCAN": 0.22}, "potential_step_eV": {"r2SCAN": -0.44}}, {"relaxed_in": "r2SCAN", "place": "the second atomic layer of Si", "sort": "in place of Si", "height_over_the_boundary_A": -1.9, "neighbours": "4 Si at 2.40 to 2.42 Å", "replaces_atom": 5, "counts_as_the_interface": true, "energy_eV": {"r2SCAN": 0.0, "HSE06": 0.0}, "potential_step_eV": {"r2SCAN": -0.78, "HSE06": -0.8}}, {"relaxed_in": "r2SCAN", "place": "the second atomic layer of Si", "sort": "in place of Si", "height_over_the_boundary_A": -1.9, "neighbours": "4 Si at 2.40 to 2.43 Å", "replaces_atom": 6, "counts_as_the_interface": true, "energy_eV": {"r2SCAN": 0.06}, "potential_step_eV": {"r2SCAN": -0.86}}, {"relaxed_in": "r2SCAN", "place": "the second atomic layer of Si", "sort": "in place of Si", "height_over_the_boundary_A": -1.8, "neighbours": "4 Si at 2.41 to 2.42 Å", "replaces_atom": 7, "counts_as_the_interface": true, "energy_eV": {"r2SCAN": 0.02, "HSE06": 0.01}, "potential_step_eV": {"r2SCAN": -0.77, "HSE06": -0.79}}, {"relaxed_in": "r2SCAN", "place": "the second atomic layer of Si", "sort": "in place of Si", "height_over_the_boundary_A": -1.8, "neighbours": "4 Si at 2.41 to 2.44 Å", "replaces_atom": 8, "counts_as_the_interface": true, "energy_eV": {"r2SCAN": 0.1}, "potential_step_eV": {"r2SCAN": -0.85}}, {"relaxed_in": "r2SCAN", "place": "the first atomic layer of Si", "sort": "in place of Si", "height_over_the_boundary_A": -0.6, "neighbours": "2 O at 1.79 to 1.82 Å and 2 Si at 2.49 to 2.51 Å", "replaces_atom": 4, "counts_as_the_interface": true, "energy_eV": {"r2SCAN": 3.21}, "potential_step_eV": {"r2SCAN": -0.3}}, {"relaxed_in": "r2SCAN", "place": "the interior of SiO₂", "sort": "in place of O", "height_over_the_boundary_A": 7.7, "neighbours": "2 Si at 2.27 to 2.29 Å", "replaces_atom": 144, "moved_off_that_site_A": 1.1, "largest_move_of_another_atom_A": 0.7, "moment_muB": {"r2SCAN": 1.0}, "counts_as_the_interface": false, "energy_eV": {"r2SCAN": 1.35}}, {"relaxed_in": "r2SCAN", "place": "the interior of SiO₂", "sort": "in place of Si", "height_over_the_boundary_A": 8.8, "neighbours": "4 O at 1.73 to 1.90 Å", "replaces_atom": 107, "largest_move_of_another_atom_A": 0.6, "moment_muB": {"r2SCAN": 1.0}, "counts_as_the_interface": false, "energy_eV": {"r2SCAN": 6.21, "HSE06": 6.07}}, {"relaxed_in": "r2SCAN", "place": "the interior of SiO₂", "sort": "in place of O", "height_over_the_boundary_A": 9.8, "neighbours": "2 Si at 2.29 to 2.32 Å", "replaces_atom": 135, "moved_off_that_site_A": 1.0, "largest_move_of_another_atom_A": 0.6, "moment_muB": {"r2SCAN": 1.0}, "counts_as_the_interface": false, "energy_eV": {"r2SCAN": 1.33}}], "change_in_an_electrons_potential_energy": {"about": "In r²SCAN, with the dopant on that lowest site: the median over the other atoms in slices of 4 Å, against the deep atoms of Si.", "height_over_the_boundary_A": [-29, -26, -22, -18, -14, -10, -6, -2, 3, 7, 10, 14], "eV": [0.01, 0.01, 0.01, -0.01, -0.05, -0.14, -0.33, -0.77, -0.78, -0.78, -0.78, -0.78]}, "why_null": ["For r²SCAN's segregation energy from SiO₂, HSE06's segregation energy from SiO₂, r²SCAN's partition energy, HSE06's partition energy and the lower density's energy from SiO₂: such values for the interior of SiO₂ missed measurements by 2.5 eV or more, so the calculated energies in the oxide are given only in sites."], "structures": {"about": "Cartesian positions in Å, both relaxed in r²SCAN. The doped one has the lowest site at the interface, and began from PET-MAD's relaxed structure. Atoms count from 1.", "cell": [[7.6995, 0.0, 0.0], [0.0, 7.6995, 0.0], [0.0, 0.0, 59.0747]], "boundary_z": 36.48, "held_atoms": [81, 82, 83, 84, 85, 86, 87, 88, 89, 90, 91, 92, 93, 94, 95, 96, 103, 106, 109, 113, 117, 118, 119, 120, 122, 126, 132, 148, 150, 155], "clean": ["Si 3.843 2.349 35.931", "Si 3.910 5.507 36.017", "Si 7.666 1.525 35.892", "Si 0.000 6.081 36.007", "Si 5.747 1.912 34.605", "Si 5.798 5.778 34.652", "Si 1.916 1.953 34.639", "Si 1.952 5.795 34.719", "Si 5.817 3.858 33.279", "Si 5.726 7.686 33.264", "Si 1.970 0.003 33.310", "Si 1.887 3.890 33.304", "Si 3.845 3.860 31.965", "Si 3.836 7.684 31.887", "Si 0.009 0.011 31.967", "Si 0.009 3.881 31.897", "Si 3.846 1.942 30.580", "Si 3.842 5.756 30.556", "Si 0.011 1.927 30.582", "Si 0.001 5.809 30.562", "Si 5.778 1.935 29.223", "Si 5.774 5.785 29.205", "Si 1.927 1.933 29.210", "Si 1.921 5.780 29.196", "Si 5.781 3.855 27.851", "Si 5.770 0.014 27.851", "Si 1.930 0.010 27.845", "Si 1.918 3.853 27.842", "Si 3.852 3.856 26.491", "Si 3.852 0.011 26.482", "Si 7.698 0.009 26.491", "Si 7.697 3.853 26.480", "Si 3.851 1.935 25.123", "Si 3.852 5.781 25.127", "Si 7.698 1.928 25.121", "Si 7.698 5.783 25.127", "Si 5.774 1.931 23.760", "Si 5.775 5.781 23.764", "Si 1.925 1.932 23.763", "Si 1.925 5.781 23.766", "Si 5.775 3.856 22.401", "Si 5.774 0.005 22.401", "Si 1.926 0.005 22.403", "Si 1.924 3.857 22.403", "Si 3.849 3.856 21.041", "Si 3.849 0.005 21.039", "Si 0.000 0.005 21.041", "Si 0.000 3.856 21.040", "Si 3.850 1.930 19.680", "Si 3.849 5.779 19.678", "Si 0.000 1.930 19.680", "Si 0.000 5.780 19.679", "Si 5.775 1.929 18.319", "Si 5.775 5.779 18.318", "Si 1.925 1.929 18.318", "Si 1.925 5.779 18.317", "Si 5.775 3.854 16.957", "Si 5.775 0.004 16.957", "Si 1.925 0.004 16.957", "Si 1.925 3.854 16.956", "Si 3.850 3.853 15.596", "Si 3.850 0.003 15.595", "Si 0.000 0.003 15.596", "Si 0.000 3.853 15.595", "Si 3.850 1.928 14.234", "Si 3.850 5.777 14.235", "Si 0.000 1.928 14.234", "Si 0.000 5.778 14.234", "Si 5.775 1.927 12.873", "Si 5.775 5.777 12.874", "Si 1.925 1.927 12.873", "Si 1.925 5.777 12.874", "Si 5.775 3.852 11.513", "Si 5.775 0.002 11.513", "Si 1.925 0.002 11.513", "Si 1.925 3.852 11.513", "Si 3.850 3.850 10.153", "Si 3.850 0.000 10.153", "Si 7.700 0.000 10.153", "Si 7.700 3.850 10.153", "Si 3.850 1.925 8.796", "Si 3.850 5.775 8.796", "Si 0.000 1.925 8.796", "Si 0.000 5.775 8.796", "Si 5.775 1.925 7.435", "Si 5.775 5.775 7.435", "Si 1.925 1.925 7.435", "Si 1.925 5.775 7.435", "H 5.775 0.771 6.500", "H 5.775 3.079 6.500", "H 5.775 6.929 6.500", "H 5.775 4.621 6.500", "H 1.925 3.079 6.500", "H 1.925 0.771 6.500", "H 1.925 4.621 6.500", "H 1.925 6.929 6.500", "Si 2.503 0.457 43.244", "Si 2.191 3.413 42.902", "Si 4.037 0.150 38.207", "Si 5.508 4.362 40.157", "Si 4.369 4.125 49.252", "Si 5.080 4.545 43.106", "Si 2.013 3.015 51.055", "Si 2.470 4.147 39.978", "Si 6.377 7.444 40.085", "Si 1.561 7.623 50.669", "Si 7.018 1.248 45.543", "Si 1.193 6.640 45.684", "Si 6.255 0.644 50.595", "Si 7.571 4.039 44.654", "Si 5.582 0.017 43.004", "Si 5.006 1.425 47.889", "Si 6.701 3.592 51.201", "Si 0.070 3.739 38.158", "Si 3.050 6.673 48.126", "Si 1.749 7.223 40.291", "H 6.533 4.315 52.465", "H 2.274 3.100 52.499", "H 2.160 6.969 51.837", "H 5.153 7.504 51.079", "O 2.300 6.230 46.774", "O 3.147 3.852 50.273", "O 1.985 6.841 49.324", "O 1.953 0.068 41.785", "O 5.694 1.403 46.439", "O 6.261 2.039 51.434", "O 0.322 0.186 46.231", "O 2.261 3.235 41.296", "O 6.003 3.924 44.262", "O 5.458 6.111 43.092", "O 6.636 3.599 39.301", "O 7.649 7.562 50.820", "O 7.560 2.498 37.176", "O 2.856 0.152 39.306", "O 0.103 2.668 45.480", "O 6.081 0.992 49.020", "O 3.902 3.915 36.449", "O 7.693 7.671 36.447", "O 3.782 0.385 47.885", "O 0.258 7.572 39.765", "O 0.201 5.372 45.500", "O 6.602 0.662 44.080", "O 5.896 5.915 40.153", "O 3.508 4.247 43.390", "O 1.961 5.629 40.343", "O 6.090 0.429 41.524", "O 5.486 3.861 41.692", "O 0.554 3.650 50.724", "O 3.995 6.453 37.362", "O 2.066 1.465 50.578", "O 1.931 7.089 44.309", "O 3.784 1.404 37.243", "O 7.637 5.158 37.368", "O 4.124 5.525 48.493", "O 5.765 4.254 50.058", "O 0.829 4.162 43.343", "O 5.475 0.402 38.914", "O 4.458 2.914 48.187", "O 4.105 0.566 43.270", "O 1.557 3.595 38.774", "O 2.056 1.963 43.591", "O 4.027 4.136 39.540"], "doped": ["Si 3.784 2.390 35.937", "Si 3.909 5.518 36.023", "Si 7.715 1.515 35.903", "Si 0.005 6.097 36.022", "As 5.744 1.920 34.599", "Si 5.803 5.790 34.680", "Si 1.911 1.966 34.619", "Si 1.953 5.809 34.742", "Si 5.808 3.918 33.239", "Si 5.747 7.647 33.223", "Si 1.980 0.002 33.324", "Si 1.881 3.917 33.320", "Si 3.824 3.864 31.962", "Si 3.834 7.702 31.878", "Si 0.038 0.026 31.961", "Si 0.020 3.883 31.885", "Si 3.849 1.951 30.567", "Si 3.850 5.769 30.554", "Si 0.017 1.937 30.567", "Si 0.001 5.815 30.558", "Si 5.782 1.943 29.217", "Si 5.777 5.793 29.204", "Si 1.932 1.941 29.200", "Si 1.925 5.788 29.196", "Si 5.786 3.864 27.847", "Si 5.773 0.021 27.847", "Si 1.934 0.016 27.839", "Si 1.924 3.863 27.837", "Si 3.857 3.863 26.483", "Si 3.855 0.016 26.475", "Si 7.701 0.015 26.483", "Si 7.702 3.862 26.474", "Si 3.854 1.941 25.117", "Si 3.856 5.787 25.120", "Si 7.702 1.936 25.116", "Si 7.702 5.790 25.119", "Si 5.778 1.937 23.754", "Si 5.779 5.787 23.756", "Si 1.929 1.937 23.756", "Si 1.929 5.787 23.759", "Si 5.779 3.862 22.393", "Si 5.777 0.011 22.393", "Si 1.929 0.011 22.394", "Si 1.928 3.862 22.395", "Si 3.853 3.860 21.032", "Si 3.853 0.010 21.031", "Si 0.004 0.010 21.032", "Si 0.004 3.860 21.031", "Si 3.852 1.935 19.671", "Si 3.852 5.784 19.670", "Si 0.003 1.934 19.671", "Si 0.003 5.784 19.670", "Si 5.777 1.933 18.309", "Si 5.777 5.783 18.308", "Si 1.927 1.933 18.308", "Si 1.927 5.782 18.308", "Si 5.777 3.857 16.946", "Si 5.777 0.008 16.946", "Si 1.927 0.007 16.946", "Si 1.927 3.857 16.946", "Si 3.852 3.855 15.584", "Si 3.852 0.006 15.584", "Si 0.002 0.006 15.584", "Si 0.002 3.855 15.584", "Si 3.851 1.930 14.222", "Si 3.851 5.780 14.222", "Si 0.001 1.930 14.222", "Si 0.001 5.780 14.222", "Si 5.776 1.928 12.860", "Si 5.776 5.778 12.861", "Si 1.926 1.928 12.860", "Si 1.926 5.778 12.861", "Si 5.775 3.853 11.499", "Si 5.775 0.003 11.499", "Si 1.926 0.003 11.499", "Si 1.926 3.853 11.499", "Si 3.851 3.851 10.139", "Si 3.851 0.001 10.139", "Si 7.700 0.001 10.139", "Si 7.700 3.851 10.139", "Si 3.850 1.925 8.780", "Si 3.850 5.775 8.780", "Si 0.000 1.925 8.780", "Si 0.000 5.775 8.780", "Si 5.775 1.925 7.419", "Si 5.775 5.775 7.419", "Si 1.925 1.925 7.419", "Si 1.925 5.775 7.419", "H 5.775 0.771 6.484", "H 5.775 3.079 6.484", "H 5.775 6.929 6.484", "H 5.775 4.621 6.484", "H 1.925 3.079 6.484", "H 1.925 0.771 6.484", "H 1.925 4.621 6.484", "H 1.925 6.929 6.484", "Si 2.496 0.436 43.228", "Si 2.159 3.397 42.869", "Si 4.041 0.156 38.200", "Si 5.508 4.348 40.153", "Si 4.369 4.125 49.251", "Si 5.052 4.527 43.104", "Si 2.013 3.015 51.055", "Si 2.470 4.126 39.923", "Si 6.362 7.435 40.102", "Si 1.561 7.623 50.669", "Si 7.017 1.236 45.542", "Si 1.191 6.630 45.681", "Si 6.255 0.644 50.595", "Si 7.559 4.033 44.644", "Si 5.556 0.006 43.020", "Si 5.004 1.423 47.890", "Si 6.701 3.592 51.201", "Si 0.063 3.744 38.144", "Si 3.048 6.671 48.123", "Si 1.752 7.216 40.252", "H 6.533 4.315 52.465", "H 2.274 3.100 52.499", "H 2.160 6.969 51.837", "H 5.153 7.504 51.079", "O 2.300 6.225 46.770", "O 3.147 3.852 50.273", "O 1.984 6.841 49.323", "O 2.011 -0.009 41.762", "O 5.696 1.401 46.441", "O 6.261 2.039 51.434", "O 0.325 0.178 46.232", "O 2.229 3.252 41.261", "O 5.989 3.925 44.262", "O 5.390 6.103 43.094", "O 6.659 3.597 39.317", "O 7.649 7.562 50.820", "O 7.484 2.536 37.129", "O 2.822 0.202 39.259", "O 0.097 2.658 45.461", "O 6.080 0.990 49.020", "O 3.935 3.923 36.488", "O 7.659 7.689 36.498", "O 3.780 0.383 47.883", "O 0.243 7.575 39.789", "O 0.199 5.360 45.496", "O 6.595 0.627 44.090", "O 5.876 5.906 40.152", "O 3.486 4.199 43.382", "O 1.967 5.623 40.221", "O 6.069 0.412 41.542", "O 5.476 3.852 41.691", "O 0.554 3.650 50.724", "O 4.000 6.447 37.385", "O 2.066 1.465 50.578", "O 1.921 7.076 44.300", "O 3.855 1.397 37.201", "O 7.641 5.182 37.395", "O 4.123 5.524 48.493", "O 5.765 4.254 50.058", "O 0.808 4.159 43.327", "O 5.460 0.409 38.941", "O 4.457 2.913 48.187", "O 4.095 0.594 43.305", "O 1.564 3.543 38.722", "O 1.993 1.934 43.523", "O 4.036 4.093 39.522"]}, "notes_on_the_results": {"warnings": ["The doped cell has a partly filled band. So its step includes the band bending in Si by any carriers that balance the dopant's charge, and isn't a change in the band offset."]}, "run_times": ["r²SCAN relaxation in our DFT code, 36 runs (162 to 324 atoms): 82 to 1,279 s each on 16 vCPUs (AMD EPYC, Intel Xeon).", "search of the dopant's sites with the learned potential PET-MAD (162 atoms): 868 s on 16 vCPUs (AMD EPYC).", "r²SCAN single point in our DFT code, 28 runs (2 to 324 atoms): 4 to 558 s each on 16 vCPUs (AMD EPYC, Intel Xeon).", "r²SCAN single point in our DFT code, 5 runs (162 to 324 atoms): 257 to 396 s each on 32 vCPUs (AMD EPYC).", "HSE06 single point in our DFT code, 5 runs (162 atoms): 182 to 330 s each on 32 vCPUs (AMD EPYC).", "HSE06 single point in our DFT code, 5 runs (162 atoms): 93 to 255 s each on 16 vCPUs (AMD EPYC).", "r²SCAN relaxation in our DFT code (324 atoms): 382 s on 32 vCPUs (AMD EPYC).", "r²SCAN band edges of a bulk crystal in our DFT code, 2 runs (2 atoms): 4 to 5 s each on 16 vCPUs (AMD EPYC).", "HSE06 band edges of a bulk crystal in our DFT code (2 atoms): 6 s on 16 vCPUs (AMD EPYC)."]}